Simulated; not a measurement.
{"formula": "BaC2", "space_group": "I4/mmm", "property": "relaxed structure and ground state", "method": {"name": "LDA", "program": "dft", "in_general": "The crystal is relaxed with density functional theory in a plane-wave PAW code, using LDA, the local density approximation, with spin. DFT starts from a learned potential's guess (PET-MAD or PET-OMat) where that lies near the starting structure, and from the starting structure too where the guess goes far. A few collinear magnetic orders are tried wherever a moment survives, and the relaxation keeps the starting symmetry unless such an order lowers it. All this is at 0 K, for perfectly ordered crystals, without zero-point energy, spin–orbit coupling, a Hubbard U or long-range dispersion forces.", "caveats": ["Its PAW files were made for PBE, and in tests two programs' LDA formation energies typically differed by 0.01 eV per atom, and by 0.02 in oxides."]}, "values": {"volume_Å3_per_atom": 21.5, "density_g_per_cm3": 4.15, "formation_energy_eV_per_atom": 0.202, "band_gap_eV": 1.22, "least_direct_gap_eV": 2.03, "magnetic_order": "none"}, "structure": {"cell": {"a": 4.258, "c": 7.113}, "sites": [["Ba", "2a", 0, 0, 0], ["C", "4e", 0, 0, 0.4119]], "relaxed_in": "LDA", "starting_structure": "a calculated one from the Materials Project", "before_relaxation": {"space_group": "I4/mmm", "cell": {"a": 4.407, "c": 7.269}, "sites": [["Ba", "2a", 0, 0, 0], ["C", "4e", 0, 0, 0.413]]}}, "notes_on_the_results": {"notes": ["Relaxed BaC₂: space group I4/mmm, 3 atoms in the primitive cell, 21.50 Å³ per atom, 4.15 g/cm³", "Neighbours: Ba has 10 C (2 at 2.93 and 8 at 3.08 Å). C has 1 C at 1.25 Å and 5 Ba (1 at 2.93 and 4 at 3.08 Å).", "Formation energy: 0.202 eV per atom, from bcc Ba (space group Im-3m) and graphite (space group P6_3/mmc).", "Magnetism: no moments survive from a start with parallel spins.", "Band gap (LDA): 1.22 eV, indirect, from a point near k = (0.34, 0, 0.57) to the zone-boundary point k = (0.5, 0.5, 0). The least direct gap is 2.03 eV, at a point near k = (0.5, 0.5, 0.17). Here k is in the reciprocal axes of the conventional cell."]}, "run_times": {"this_calculation": ["LDA single point, 2 runs (3 atoms): 6 s (128 k-points, spin-polarised) and 6 s (600 k-points) on 4 vCPUs (Intel Xeon).", "LDA relaxation (3 atoms, 128 k-points, 6 steps): 6 s on 4 vCPUs (Intel Xeon).", "LDA single point with band energies, 4 runs (3 atoms, 128 k-points): from 4 s (bands at 90 k-points) to 5 s (bands at 7 k-points) on 4 vCPUs (Intel Xeon), summing to 19 s.", "Together these used 2.5 vCPU-minutes."]}}